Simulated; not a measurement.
{"formula": "Mg5Rh2ZnIn2", "space_group": "P4/mbm", "property": "Bader charges", "method": {"name": "r²SCAN, with Bader's analysis of the density", "program": "our DFT code", "known_error": "In our tests on over 100 crystals, our DFT code's and VASP's mean charges of an element differed by 0.01 e in the median, and by about 0.3 e at most, in perchlorates, where our DFT code's match a calculation with all the electrons."}, "notes": ["Sites are numbered by element in the order of the structure's list, and are given only where an element's atoms differ by 0.05 e or more.", "A Bader charge is not an oxidation state: in a salt it's usually smaller, and in an alloy it also counts how the atoms share the space.", "Our own script averages the atoms' charges, and gives any maximum of the density on a bond between two like atoms of a non-metal or metalloid to those atoms.", "Electrons between the atoms, as in an electride, count as an atom's unless the density has a maximum there."], "values": {"mean_charges_e": {"Mg": 1.45, "Rh": -2.41, "Zn": -1.6, "In": -0.42}, "charges_of_unlike_sites_e": {"Mg1": 1.55, "Mg2": 1.43}, "mean_basin_volumes_Å3": {"Mg": 7.2, "Rh": 31.7, "Zn": 33.0, "In": 28.2}}, "structure": {"cell": {"a": 9.572, "c": 4.122}, "sites": [["Mg", "2c", 0, 0.5, 0.5], ["Mg", "8j", 0.0791, 0.2045, 0.5], ["Rh", "4g", 0.3799, 0.8799, 0], ["Zn", "2a", 0, 0, 0], ["In", "4g", 0.1718, 0.6718, 0]], "relaxed_in": "r²SCAN", "starting_structure": "a calculated one from the Alexandria database"}, "ground_state": {"method": "r²SCAN", "program": "our DFT code", "energy_above_hull_meV_per_atom": 114, "magnetic_order": "none"}, "run_times": {"this_property": ["Our DFT code, r²SCAN single point with Bader charges (20 atoms, 252 k-points): 24 s on 16 vCPUs (Intel Xeon)."]}}